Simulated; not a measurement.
{"material": "amorphous Sb₂₄As₁₇Se₅₁Te₈", "nominal_atomic_percent": {"As": 17.0, "Sb": 24.0, "Se": 51.0, "Te": 8.0}, "how_its_cells_were_made": "A learned potential (a NEP) cooled 6 melts of about 100 atoms (starting temperature 1200 K) at 0.7 K/ps, under 0.3 GPa, and another, PET-MAD, annealed them. VASP, in r²SCAN+rVV10 without spin, then relaxed each glass's atoms and volume at 0 K. The melts were cooled under a load, which was chosen to bring six trial glasses near their measured densities. So fast a quench leaves more disorder than a real glass has, and the composition may really crystallise or unmix.", "cell": "Number 2 of 6. One cell's values scatter about the glass's.", "atoms_in_the_cell": {"As": 17, "Sb": 25, "Se": 52, "Te": 8}, "structure": {"method": "A learned potential's quench, last relaxed in r²SCAN+rVV10 by our DFT code.", "cubic_cell_side_angstrom": 14.575, "positions_angstrom": {"As": [[7.2, 7.56, 6.42], [2.75, 3.4, 12.79], [14.11, 2.19, 2.74], [5.58, 13.28, 2.4], [3.0, 6.67, 14.23], [4.5, 8.67, 4.69], [6.35, 14.2, 11.06], [3.47, 11.94, 2.73], [12.25, 7.73, 10.03], [10.26, 6.04, 6.3], [6.89, 1.25, 3.82], [8.29, 4.19, 8.77], [11.83, 3.45, 10.59], [7.37, 14.18, 8.79], [8.17, 2.43, 10.54], [12.52, 1.09, 10.18], [2.84, 6.36, 7.22]], "Sb": [[12.04, 11.97, 7.24], [6.72, 11.45, 6.57], [8.31, 5.36, 14.06], [12.0, 8.56, 13.84], [13.28, 5.25, 4.71], [5.49, 8.49, 12.0], [0.57, 4.66, 9.6], [0.83, 10.57, 0.55], [9.92, 3.14, 2.5], [10.36, 14.48, 5.04], [6.81, 11.64, 14.09], [5.0, 4.55, 10.26], [3.38, 12.04, 12.78], [0.59, 0.02, 12.66], [8.84, 8.53, 10.22], [12.87, 8.94, 3.04], [0.91, 13.83, 8.46], [10.32, 13.11, 11.88], [11.72, 12.22, 0.7], [5.95, 4.49, 2.48], [0.43, 10.1, 9.86], [11.93, 3.57, 0.0], [3.37, 1.2, 2.76], [0.88, 10.56, 5.96], [2.47, 6.18, 3.38]], "Se": [[6.56, 6.52, 9.77], [9.93, 11.21, 13.68], [10.28, 6.41, 10.59], [7.77, 14.42, 5.53], [11.72, 14.4, 13.57], [1.58, 2.72, 3.91], [8.46, 12.01, 8.55], [7.24, 6.54, 1.61], [5.02, 6.15, 13.06], [1.99, 2.68, 10.61], [13.32, 10.94, 13.56], [13.63, 7.53, 11.96], [8.15, 14.37, 12.63], [10.54, 0.5, 8.9], [1.4, 5.43, 12.91], [6.48, 3.27, 12.03], [8.0, 8.63, 12.73], [1.45, 7.7, 5.79], [3.53, 8.4, 2.49], [10.8, 5.9, 0.32], [13.96, 7.8, 0.9], [12.52, 5.88, 7.13], [2.68, 14.05, 11.19], [11.15, 9.86, 10.34], [6.93, 8.78, 4.35], [13.91, 4.32, 1.57], [10.92, 6.15, 3.95], [4.02, 11.1, 4.93], [2.01, 9.91, 11.93], [2.26, 10.92, 8.19], [4.9, 9.78, 14.3], [14.19, 13.15, 6.18], [1.61, 1.86, 14.24], [1.47, 4.33, 7.17], [12.71, 2.67, 4.66], [13.17, 9.64, 6.91], [1.23, 13.23, 0.25], [4.8, 1.72, 4.88], [10.76, 11.93, 4.92], [2.17, 13.7, 3.73], [5.25, 13.78, 0.06], [9.52, 8.31, 6.78], [10.04, 2.84, 12.07], [13.86, 12.54, 10.03], [4.67, 5.48, 4.6], [8.23, 2.93, 0.51], [3.32, 4.82, 1.16], [13.41, 3.61, 12.42], [10.76, 9.6, 1.79], [14.02, 1.54, 8.38], [14.15, 11.23, 2.75], [7.24, 11.63, 2.25]], "Te": [[5.72, 11.68, 11.1], [10.14, 2.65, 7.55], [5.05, 13.41, 7.75], [2.22, 6.98, 9.72], [6.04, 3.03, 8.02], [9.95, 0.3, 2.31], [5.69, 9.14, 7.91], [7.96, 3.63, 4.59]]}}, "density": {"method": "The volume that VASP's r²SCAN+rVV10 gave after the learned potential's quench.", "known_error": "It was about 4% under the measured density in 32 chalcogenide glasses and films.", "g_per_cm3": 5.07}, "thermal_conductivity": {"method": "Calculated by the harmonic theory of Allen and Feldman, in r²SCAN+rVV10 without spin, by our plane-wave PAW DFT code. That relaxed the cell's atoms again at its volume, to 0.003 eV/Å, and found its force constants by perturbation theory, at 300 eV and Γ. They were interpolated to 4×4×4 wavevectors, with the long-ranged forces of the Born charges. A mode's diffusivity sums its couplings to the others by the heat flux, and we gave that sum's delta function a Gaussian's standard deviation of 0.33 meV, which is four spacings of the lower half of the modes. The modes have Bose–Einstein statistics, and the structure is frozen at every temperature. Anharmonicity, the long free paths of sound waves, any electrons' heat and a film's interfaces are left out.", "known_error": "It usually reads low, and it failed its check on changes. For about 35 chalcogenide glasses and films at room temperature, it gave a median of about 0.75 of the measured value, and 0.6 to 1.15 for eight in ten. Most bulk selenides read about 0.7, as did Ge₂Sb₂Te₅, the best-measured film, while one laboratory's films and two Te-rich glasses mostly read high. It followed the changes among bulk Ge–Ga–Se glasses, but among like tellurides it did worse than assuming none. Other temperatures are unchecked, and many such glasses soften or crystallise below 600 K.", "at_300_k_w_per_m_k": 0.155, "along_x_y_and_z_at_300_k_w_per_m_k": [0.157, 0.163, 0.144], "by_temperature_w_per_m_k": {"100 K": 0.14, "150 K": 0.149, "200 K": 0.152, "250 K": 0.154, "300 K": 0.155, "400 K": 0.156, "500 K": 0.156, "600 K": 0.156}}, "dielectric_response": {"method": "Perturbation theory in r²SCAN+rVV10 by our DFT code, on one shifted k-point, with the ions' part from the harmonic modes at Γ. One soft mode can dominate that part in a cell.", "known_error": "These weren't checked against measurements, and defect levels in a quenched cell's gap can inflate them. In 99 chalcogenide cells the electronic constant was a median 6% above that of a method in VASP, and the static one 9%. In this cell, the program warned that the k-points may be too few for this response.", "electronic_dielectric_constant": 10.5, "static_dielectric_constant": 23.1, "mean_born_charges_e": {"As": 1.57, "Sb": 3.14, "Se": -1.83, "Te": -1.27}}, "run_times": ["r²SCAN+rVV10 relaxation, perturbation theory with a field and Allen–Feldman sums in our DFT code (102 atoms): 1,335 s on 16 vCPUs (AMD EPYC)."]}